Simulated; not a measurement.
{"formula": "YbAsO4", "space_group": "I4_1/amd", "property": "Bader charges", "method": {"name": "r²SCAN, with Bader's analysis of the density", "program": "our DFT code", "known_error": "In our tests on over 100 crystals, our DFT code's and VASP's mean charges of an element differed by 0.01 e in the median, and by about 0.3 e at most, in perchlorates, where our DFT code's match a calculation with all the electrons."}, "notes": ["A Bader charge is not an oxidation state: in a salt it's usually smaller, and in an alloy it also counts how the atoms share the space.", "Our own script averages the atoms' charges, and gives any maximum of the density on a bond between two like atoms of a non-metal or metalloid to those atoms.", "The values leave out spin–orbit coupling.", "The remaining notes are on the crystal's structure and ground state.", "r²SCAN binds trivalent Yb too weakly, by about 0.6 eV for each Yb atom beyond its usual error, and divalent YbCl₂ by 0.4, in our tests against measurement. It also puts Yb's filled 4f levels too high, which narrows the gap of a compound of divalent Yb or closes it.", "Beside the open 4f shell of trivalent Ce, Eu or Yb, the gap in r²SCAN usually opens at the 4f levels, and was 4 to 8 times too narrow in our tests on five oxides.", "With spin–orbit coupling a gap in r²SCAN is usually too narrow, so it needn't be nearer the real one than the gap without.", "r²SCAN can choose the wrong magnetic order, or give one to a crystal that really has none."], "caution": "The crystal's structure or ground state is in some doubt; see the notes after the results.", "values": {"mean_charges_e": {"Yb": 2.28, "As": 2.85, "O": -1.28}, "mean_basin_volumes_Å3": {"Yb": 11.6, "As": 7.6, "O": 14.2}}, "structure": {"origin_choice": 2, "cell": {"a": 6.985, "c": 6.245}, "sites": [["Yb", "4a", 0, 0.75, 0.125], ["As", "4b", 0, 0.25, 0.375], ["O", "16h", 0, 0.0676, 0.198]], "relaxed_in": "r²SCAN", "starting_structure": "a measured one from the Crystallography Open Database"}, "ground_state": {"method": "r²SCAN", "program": "our DFT code", "energy_above_hull_meV_per_atom": 0, "magnetic_order": "antiferromagnetic", "kind_of_order_is_decided_in_this_method": false}, "notes_on_the_results": {"notes": ["The remaining notes are on the crystal's structure and ground state.", "The magnetic order is undecided, since the states that were compared may fill their orbitals differently."]}, "run_times": {"this_property": ["Our DFT code, r²SCAN single point with Bader charges (24 atoms, 128 k-points, spin-polarised): 2.8 min on 16 vCPUs (AMD EPYC)."]}}